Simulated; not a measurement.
{"formula": "Rb3TaTeSe3", "space_group": "R3m", "property": "spin–orbit splittings at the band edges", "method": {"name": "r²SCAN with spin–orbit coupling", "program": "dft", "known_error": "In our tests on 11 semiconductors with no atom heavier than tellurium, r²SCAN's split-off energies were typically 5% under the measured ones (in Carrier and Wei, arXiv:cond-mat/0403409), while its gaps are usually too narrow, and its spin splittings have had only one test against measurement (Sakano et al., arXiv:1205.3005)."}, "notes": ["The bands, and so the gap, were made self-consistent with spin–orbit coupling, with no atom moved.", "Coordinates of k are in the reciprocal axes of the conventional cell.", "The remaining notes are on the crystal's structure and ground state.", "The gap in r²SCAN+rVV10 is typically 20 to 30% too narrow, by our tests.", "With spin–orbit coupling a gap in r²SCAN+rVV10 is usually too narrow, so it needn't be nearer the real one than the gap without."], "structure": {"cell": {"a": 11.108, "c": 8.18}, "sites": [["Rb", "9b", 0.1471, 0.8529, 0], ["Ta", "3a", 0, 0, 0.6173], ["Te", "3a", 0, 0, 0.2903], ["Se", "9b", 0.217, 0.783, 0.3864]], "relaxed_in": "r²SCAN+rVV10", "starting_structure": "a calculated one from the Open Quantum Materials Database"}, "values": {"r²SCAN_gap_without_the_coupling_eV": 2.36, "r²SCAN_gap_with_the_coupling_eV": 2.22, "valence_top_at": "zone-boundary point k = (0, 1, 0.5)", "conduction_bottom_at": "zone-boundary point k = (0, 1, 0.5)", "valence_split_off_energy_eV": 0.26, "valence_spin_splitting_meV": 0, "valence_spin_splitting_coefficient_α_eV_Å": "under 0.05", "conduction_spin_splitting_meV": 0, "conduction_spin_splitting_coefficient_α_eV_Å": 0.08}, "ground_state": {"method": "r²SCAN+rVV10", "program": "dft", "energy_above_hull_meV_per_atom": 32, "magnetic_order": "none"}, "notes_on_the_results": {"notes": ["Without the coupling, the valence edge at the zone-boundary point k = (0, 1, 0.5) has three levels within 29 meV. With it, the second pair of levels there lies 66 meV lower than the first, and the third 292 meV lower. That fits one threefold level which the crystal field has split, with a split-off energy of 258 meV, though the levels' orbitals weren't examined.", "Without the coupling, the conduction edge isn't a threefold level that lies clear of the other bands, so it gets no split-off energy.", "Spins at the valence edge: the band's two branches lie within 1 meV of each other. Near the zone-boundary point k = (0, 1, 0.5) they have no splitting that is linear in k, or one with a coefficient under 0.05 eV Å. The fit gives about 0.009, which is too small to be resolved here.", "Spins at the conduction edge: the band's two branches lie within 1 meV of each other. Near the zone-boundary point k = (0, 1, 0.5) they part by 2αk, with a linear coefficient α of 0.08 eV Å across [0 0 1] and next to nothing along it. The two branches carry next to no spin. What they have is about 2% of a full spin, and its share on one axis, 50%, doesn't count."]}, "run_times": {"this_property": ["r²SCAN single point, 2 runs (8 atoms): 9 s (28 k-points) and 22 s (175 k-points) on 4 vCPUs.", "r²SCAN single point with band energies, 2 runs (8 atoms, 28 k-points): 13 s (bands at 3 k-points) and 26 s (bands at 33 k-points) on 4 vCPUs (Intel Xeon).", "r²SCAN+SOC single point with band energies (8 atoms, 28 k-points, with a search for the band edges over many further k-points): 34 s on 16 vCPUs (AMD EPYC).", "Together these used 14 vCPU-minutes."]}}